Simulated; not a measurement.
{"formula": "Ba4GeAt4", "space_group": "C2/m", "property": "electric field gradients and quadrupole couplings", "method": {"name": "r²SCAN+rVV10", "program": "dft", "known_error": "In our tests on 74 crystals, 83 quadrupole couplings of various elements lay typically 10% from the measured ones, and within 25% four times in five, though small ones can be far off."}, "notes": ["The gradients are for atoms at rest. Vzz is the tensor's principal value of largest size. A coupling is the size of eQVzz/h, for the isotope's tabulated quadrupole moment Q (Stone, IAEA, INDC(NDS)-0833, 2021). A site's number counts its element's sites in the structure's order.", "Spin–orbit coupling is left out, which can move the gradients at and beside At. In our tests it moved some heavy elements' by next to nothing, and Bi's in Bi₂Se₃ by over half.", "We haven't compared a gradient at At1 and At2 with measurement, so the known error doesn't cover it.", "The remaining notes are on the crystal's structure and ground state.", "Nearly all the compounds of At from which the hull is built are copies of like elements' compounds, so a missing competing phase is likelier than usual.", "Spin–orbit coupling, left out unless a result names it, is strong in At. In our r²SCAN tests it raised four astatides' formation energies by 0.2 eV per At atom, lowered KAtF₄'s by as much, and narrowed the astatides' gaps by up to 0.9 eV."], "caution": "Some of these results are doubtful; see the notes after them.", "structure": {"cell": {"a": 16.643, "b": 4.977, "c": 12.039, "beta": 119.37}, "sites": [["Ba", "4i", 0.1786, 0, 0.2789], ["Ba", "4i", 0.4142, 0, 0.0896], ["Ge", "2a", 0, 0, 0], ["At", "4i", 0.1925, 0, 0.7898], ["At", "4i", 0.3984, 0, 0.58]], "relaxed_in": "r²SCAN+rVV10", "starting_structure": "a guess, made by putting other elements into another crystal's structure, with its cell estimated from like compounds, by learned potentials and a fit to DFT's volumes"}, "values": {"sites": {"Ba1": {"Vzz_1e21_V_per_m2": -8.68, "asymmetry": 0.12, "Vzz_axis": "towards a neighbouring Ge", "isotope": "137Ba", "quadrupole_coupling_size_MHz": 49.6, "highest_NQR_line_MHz": 24.8}, "Ba2": {"Vzz_1e21_V_per_m2": 7.51, "asymmetry": 0.81, "Vzz_axis": "towards a neighbouring At", "isotope": "137Ba", "quadrupole_coupling_size_MHz": 42.9, "highest_NQR_line_MHz": 23.6}, "Ge": {"Vzz_1e21_V_per_m2": 1.64, "asymmetry": 0.07, "isotope": "73Ge", "quadrupole_coupling_size_MHz": 7.77, "highest_NQR_line_MHz": 1.29}, "At1": {"Vzz_1e21_V_per_m2": -13.2, "asymmetry": 0.02}, "At2": {"Vzz_1e21_V_per_m2": 7.93, "asymmetry": 0.82}}}, "ground_state": {"method": "r²SCAN+rVV10", "program": "dft", "energy_above_hull_meV_per_atom": 9, "magnetic_order": "none"}, "notes_on_the_results": {"notes": ["Where the asymmetry is near 1, Vzz's sign and axis say little.", "The remaining notes are on the crystal's structure and ground state.", "At its size, the gap in r²SCAN+rVV10 is typically 20 to 40% too narrow, by our tests, and can be under half the real one."]}, "run_times": {"this_property": ["r²SCAN+rVV10 single point with electric field gradients (9 atoms, 108 k-points): 11 s on 16 vCPUs (AMD EPYC)."]}}